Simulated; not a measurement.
{"formula": "Fe2MnGa", "space_group": "Immm", "property": "optical response and colour of a metal", "method": {"name": "r²SCAN", "program": "dft", "known_error": "In our tests on 21 metals, its reflectance near 633 nm missed the measured one by 4 percentage points in the median, but by 19 to 28 in copper, TiN and AuAl₂, and in an earlier test by 38 in VN."}, "notes": ["The spectrum is that of independent particles, without local fields or spin–orbit coupling. The free electrons' damping isn't calculated, but taken as 0.1 eV. The transitions between bands are smeared by 0.1 eV, and their lifetimes, which would smooth peaks and dips, are left out.", "A reflectance is a flat surface's at normal incidence, and the colour is that of its mirror reflection in daylight. They and ε are means over polarisations. The film is free-standing and has that mean ε, and the sunlight is AM1.5G. The sphere is far smaller than the wavelength, and a value for a range is a mean over photon energy.", "These are the figures of the magnetic order that is given, and can change much with that order. The plasma energy and colour can be far off if the moments are false.", "The lowest plasmon is taken as the first energy at which ε₁ rises through zero with an ε₂ under 2, or under 5 if that zero is sharp. The strongest peak of energy loss can lie far higher. Over 8 eV ε₁ often grazes zero, so the plasmon can be many eV wide, and another zero could have counted. Its energy hasn't been tested against measurement.", "The remaining notes are on the crystal's structure and ground state.", "r²SCAN puts the magnetic metals Cr, Fe and Co too low in energy beside many of their compounds, so one that has been made can seem unstable, most of all where that element is among its competing phases.", "r²SCAN can give a metal moments that are too large, or that the real one lacks, and can choose the wrong order."], "caution": "The crystal's structure or ground state is in some doubt; see the notes after the results.", "structure": {"cell": {"a": 3.186, "b": 3.972, "c": 8.094}, "sites": [["Fe", "4i", 0, 0, 0.2513], ["Mn", "2b", 0, 0.5, 0.5], ["Ga", "2d", 0.5, 0, 0.5]], "relaxed_in": "r²SCAN", "starting_structure": "a calculated one from the Alexandria database"}, "values": {"unscreened_plasma_energy_of_free_electrons_eV": 5.52, "least_unscreened_plasma_energy_over_polarisations_eV": 5.44, "polarisation_of_plasmon_and_onset": "none, as they are those of the mean ε", "lowest_plasmon_eV": 17.05, "interband_onset_eV": null, "reflectance_percent": {"450 nm": 47, "550 nm": 51, "633 nm": 54, "650 nm": 55}, "permittivity_at_633_nm": {"ε1": -3.4, "ε2": 15}, "interband_ε2": {"0.5 eV": 56, "0.75 eV": 42, "1 eV": 23, "1.25 eV": 22, "1.5 eV": 18, "2 eV": 14, "3 eV": 12, "5 eV": 6.8}, "plasmonic_quality_−ε1/ε2_at_633_nm": 0.23, "colour_CIELAB": {"L*": 77, "a*": 0, "b*": 3, "C*": 3}, "sunlight_absorbed_by_an_opaque_piece_percent": 39, "daylight_through_a_10_nm_film_percent": 30, "width_of_hyperbolic_range_eV": 0.0, "absorption_of_a_small_sphere_in_water_um2_per_um3": {"400 to 700 nm": 19, "700 to 1350 nm": 6.1}, "mean_interband_ε2_from_800_to_2500_nm": 30}, "ground_state": {"method": "r²SCAN", "program": "dft", "energy_above_hull_meV_per_atom": 78, "magnetic_order": "ferromagnetic", "kind_of_order_is_decided_in_this_method": false}, "notes_on_the_results": {"notes": ["The free electrons' plasma energy is 5.52 eV (5.6 along a, 5.5 along b and 5.4 along c). The mean ε₁ first rises through zero at 5.01 eV, but with an ε₂ of 6.8 that is too damped to count as a plasmon. The lowest zero that is sharp, or has little loss, is the plasmon at 17.05 eV.", "Up to 8 eV, the mean ε₂ of the transitions between bands has a local peak of 7.7 at 6.7 eV. It is already over 1 at 0.3 eV, the lowest energy that is looked at, so no onset is given. A clear window, in which it stays under 1 just above the plasmon, is looked for only where the plasmon lies under 5 eV.", "At 633 nm, depending on the polarisation, it reflects 53% along a, 53% along b and 55% along c, a contrast of 2 points.", "The absorption of a small sphere of it in water has no strong, clear peak between 0.5 and 5 eV, but rises to 62 μm² per μm³ by 5 eV. The sphere's plasmon needs ε₁ near −3.5 and a small ε₂.", "From 4.81 eV to 6.22 eV, ε₁ is negative for one polarisation and positive for another, and that is the widest of several such stretches. But to count as hyperbolic it has to be larger in size than ε₂ in both, and no such range is 0.05 eV wide. Within that stretch it comes nearest at 6.04 eV, where ε is 0.80 + 6.8i along a, −0.37 + 5.8i along b and −0.67 + 5.2i along c.", "The remaining notes are on the crystal's structure and ground state.", "The crystal's relaxation began in space group C2/m with 4 atoms in the primitive cell, and ended within 0.03 Å of the higher symmetry of space group Immm.", "The magnetic order is undecided, since the lowest states are too close to rank with confidence."]}, "run_times": {"this_property": ["r²SCAN single point with independent-particle optics (4 atoms, 4,320 k-points, 2,160-point k-mesh for the optics, 67 bands, k·p interpolation between the k-points, spin-polarised): 89 s on 16 vCPUs (Intel Xeon)."]}}